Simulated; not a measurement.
{"formula": "Ca3Co4Si4", "space_group": "I-43m", "property": "electric field gradients and quadrupole couplings", "method": {"name": "r²SCAN", "program": "dft", "known_error": "In our tests on 74 crystals, 83 quadrupole couplings of various elements lay typically 10% from the measured ones, and within 25% four times in five, though small ones can be far off."}, "notes": ["The gradients are for atoms at rest. Vzz is the tensor's principal value of largest size. A coupling is the size of eQVzz/h, for the isotope's tabulated quadrupole moment Q (Stone, IAEA, INDC(NDS)-0833, 2021).", "The remaining notes are on the crystal's structure and ground state.", "r²SCAN puts the magnetic metals Cr, Fe and Co too low in energy beside many of their compounds, so one that has been made can seem unstable, most of all where that element is among its competing phases."], "caution": "Some of these results are doubtful; see the notes after them.", "values": {"sites": {"Ca": {"Vzz_1e21_V_per_m2": -6.87, "asymmetry": 0.0, "isotope": "43Ca", "quadrupole_coupling_size_MHz": 6.78, "highest_NQR_line_MHz": 1.45}, "Co": {"Vzz_1e21_V_per_m2": -1.05, "asymmetry": 0.0, "Vzz_axis": "along ⟨111⟩ (towards a neighbouring Si)", "isotope": "59Co", "quadrupole_coupling_size_MHz": 10.6, "highest_NQR_line_MHz": 2.28}, "Si": {"Vzz_1e21_V_per_m2": -4.4, "asymmetry": 0.0}}}, "structure": {"cell": {"a": 7.085}, "sites": [["Ca", "6b", 0, 0.5, 0.5], ["Co", "8c", 0.1291, 0.1291, 0.1291], ["Si", "8c", 0.3123, 0.3123, 0.3123]], "relaxed_in": "r²SCAN", "starting_structure": "a calculated one, made by putting other elements into a structure from the Materials Project or the Crystallography Open Database and relaxing it with the learned potential PET-OMat"}, "ground_state": {"method": "r²SCAN", "program": "dft", "energy_above_hull_meV_per_atom": 8, "magnetic_order": "none"}, "notes_on_the_results": {"notes": ["Among the atoms of Co, Vzz lies along 4 different directions.", "By Löwdin's projections, Co's d orbitals hold 8.01 electrons, and dxy + dx²−y² − (dxz + dyz)/2 − dz² is +0.04, with z along the axis of Vzz. These counts move charge from anions to cations, so they compare only between sites with like neighbours, and to about 0.03 electron. A positive imbalance makes Vzz more positive, but uneven p orbitals, which aren't counted, often outweigh it.", "At Ca and Si, a coarser mesh of k-points may change the gradient by up to a quarter, or by 0.04 × 10²¹ V/m² where it is small."]}, "run_times": {"this_property": ["r²SCAN single point with electric field gradients, 2 runs (11 atoms): 17 s (8×8×8 k-mesh) and 22 s (11×11×11 k-mesh) on 4 vCPUs (AMD EPYC).", "r²SCAN single point (11 atoms, 8×8×8 k-mesh): 17 s on 4 vCPUs (AMD EPYC).", "Together these used 3.7 vCPU-minutes."]}}